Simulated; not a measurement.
{"formula": "VCoGe", "space_group": "Pnma", "property": "magnetic moments under pressure", "method": {"name": "r²SCAN, from cells of slightly less and more volume with the shape and atoms relaxed, at 0 K", "program": "dft", "known_error": "In our tests of r²SCAN on three strongly magnetic metals, the net moment's fall with pressure was within 12% of the measured one in two of them, but three times too small in YFe₂, and in 29 crystals whose d ln m/d ln V was 1 or more, another meta-GGA found no magnetic order in half, and typically differed by a factor of two in the rest."}, "notes": ["r²SCAN can give V, Cr or Mn moments that are too large, or that the real metal lacks, and may then make it far too soft. In one test, on ten metals in which a third or more of the atoms were of those elements and had at least 1 μB, three bulk moduli were 24 to 43% below the measured ones, and the rest within 18%.", "The remaining notes are on the crystal's structure and ground state.", "r²SCAN puts the magnetic metals Cr, Fe and Co too low in energy beside many of their compounds, so one that has been made can seem unstable, most of all where that element is among its competing phases.", "r²SCAN can give a metal moments that are too large, or that the real one lacks, and can choose the wrong order.", "r²SCAN's large moments on V made several metals' volumes over 5% too large in our tests."], "caution": "The crystal's structure or ground state is in some doubt; see the notes after the results.", "values": {"log_moment_slope_with_log_volume": 2.54, "hydrostatic_bulk_modulus_GPa": 161}, "structure": {"cell": {"a": 5.965, "b": 3.775, "c": 6.912}, "sites": [["V", "4c", 0.0232, 0.25, 0.1863], ["Co", "4c", 0.1481, 0.25, 0.5507], ["Ge", "4c", 0.264, 0.25, 0.8761]], "relaxed_in": "r²SCAN", "starting_structure": "a calculated one from the Materials Project"}, "ground_state": {"method": "r²SCAN", "program": "dft", "energy_above_hull_meV_per_atom": 97, "magnetic_order": "antiferromagnetic"}, "notes_on_the_results": {"notes": ["With 2% less and more volume (steps of 0.02 in ln V), and the shape and atoms relaxed, in the same magnetic order, the pressure changes by +3.40 and −3.06 GPa, which is a bulk modulus of 161 GPa. Each 1% of volume changes a by 0.41%, b by 0.32% and c by 0.27%.", "The integral of the spin density's size, which is 0.85 μB per atom, changes by −5.05% when squeezed and by +5.10% when stretched, so d ln m/d ln V is 2.54.", "The remaining notes are on the crystal's structure and ground state.", "The crystal lies 97 meV per atom above another structure of this formula, one from Alexandria in space group F-43m.", "In its magnetic order, a distortion strains the crystal by up to 0.5% and shifts atoms by up to 0.02 Å, which is averaged out in the structure that is given."]}, "run_times": {"this_property": ["r²SCAN relaxation in a fixed cell, 7 runs (24 atoms, 280 k-points, spin-polarised): from 51 s (1 step) to 2.6 min (5 steps) on 16 vCPUs (AMD EPYC), summing to 12 min."]}}